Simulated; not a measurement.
{"formula": "CaPdTe", "space_group": "P6_3/mmc", "property": "orbital make-up of the electronic states", "method": {"name": "r²SCAN, with Löwdin's projections of the states", "program": "our DFT code", "known_error": "In our tests on 61 crystals, our DFT code and VASP agreed within 0.05 eV on a centre and 1 point on a share nine times in ten, but another choice of orbitals often changes a share by 10 to 60% of itself, and typically moves a centre by 0.1 eV, or by 0.3 for an early metal's d and 0.7 for a metal's p."}, "notes": ["Our DFT code projects the states on free atoms' orbitals, made orthogonal by Löwdin's method, and our own script averages over energy, so counts and shares are approximate.", "A shell's centre is the mean energy of the middle 80% of its filled states, over all its element's atoms, and its marks are the means around their 10% and 90% points. Its count includes its share of the bonds, so a formally empty shell has one too.", "Energies are from the Fermi level, and states are counted down to −12 eV, or −17 for Te 5s and Te 5p. A shell may have gaps between its marks, so its centre is a mean and needn't be a level. Weight in a distant band can pull a mark far out, and the centre too.", "Densities of states are of both spins, and are converged to about 5%, except beside narrow peaks and in dips. Those at the Fermi level are averaged over about 0.1 eV, so beside a steep edge they take in its tail.", "The rest of the states lies in shells that aren't named, such as most elements' outer s, or in no orbital, as between the atoms. Most metals' empty p shells aren't projected on, so their neighbours' counts and shares take in part of that weight.", "The empty d shell of Ca is projected on for the shares, and not for the counts.", "The d shell of Ca is wide enough to take in part of the neighbours' states, so its weight at the Fermi level can be too high.", "These states are calculated without spin–orbit coupling, which would split Te 5p."], "caution": "The crystal's structure or ground state is in some doubt; see the notes after the results.", "structure": {"cell": {"a": 4.58, "c": 7.959}, "sites": [["Ca", "2a", 0, 0, 0], ["Pd", "2c", "1/3", "2/3", 0.25], ["Te", "2d", "1/3", "2/3", 0.75]], "relaxed_in": "r²SCAN", "starting_structure": "a calculated one, made by putting other elements into a structure from the Materials Project or the Crystallography Open Database and relaxing it with the learned potential PET-OMat"}, "values": {"filled_shells": {"Pd 4d": {"electrons_per_atom": 9.6, "centre_eV": -3.48, "lower_mark_eV": -5.4, "upper_mark_eV": -2.2}, "Te 5s": {"electrons_per_atom": 1.8, "centre_eV": -12.95, "lower_mark_eV": -13.2, "upper_mark_eV": -10.1}, "Te 5p": {"electrons_per_atom": 4.9, "centre_eV": -4.51, "lower_mark_eV": -6.3, "upper_mark_eV": -1.8}}, "states_at_the_fermi_level_per_eV_per_atom": 0.004, "mean_states_per_eV_per_atom_in_ranges_from_the_fermi_level": {"−1.5 to 0 eV": 0.1, "−0.3 to 0 eV": 0.011, "0 to 0.3 eV": 0.011, "0 to 1.5 eV": 0.45}, "shares_at_the_fermi_level_percent": {"Te 5p": 41, "Pd 4d": 29, "Ca 3d": 9, "Te 5s": 7, "the rest": 14}, "states_at_the_fermi_level_per_eV_per_atom_of_its_element": {"Ca 3d": 0.001, "Pd 4d": 0.003, "Te 5s": 0.001, "Te 5p": 0.005}}, "ground_state": {"method": "r²SCAN", "program": "our DFT code", "energy_above_hull_meV_per_atom": 79, "magnetic_order": "none"}, "notes_on_the_results": {"notes": ["Within 1.5 eV of the Fermi level the density of states, per eV and atom and averaged over about 0.1 eV, is highest (0.90) at +0.60 eV. It stays above half of that from +0.38 to +1.08 eV. Within 1.5 eV of the Fermi level it is lowest (0.002) at +0.05 eV.", "The remaining notes are on the crystal's structure and ground state.", "The ground state's bands, in r²SCAN, touch or overlap only slightly, and that functional can close a real gap."]}, "run_times": {"this_property": ["Our DFT code, r²SCAN single point with density of states, 2 runs (6 atoms, 405 k-points, 2,601-point k-mesh for the density of states): 25 to 26 s each on 4 vCPUs (AMD EPYC).", "Of these, the runs added for the analysis of the shells (methods run: r²SCAN) used 1.7 vCPU-minutes.", "Of these, the runs added for the analysis of the Fermi level (methods run: r²SCAN) used 1.7 vCPU-minutes.", "A calculation may also rest on runs that weren't added for it."]}}